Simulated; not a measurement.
{"step": "cyclo[CH2CH2CH2CH2CH2]* → cyclo[CH2CH2CH2CH2CH]* + H*", "face": "Rh(100)", "about": "Part of a network of reactions for the thermal atomic layer deposition of Rh on itself. The slab was cut from the crystal at rev-vdW-DF2's lattice (a = 3.811 Å), and is 7.6 Å thick, with its lowest 60% of atoms held. In rev-vdW-DF2 its surface energy is 14% above that of the lowest face that was tried, (111). In rev-vdW-DF2's tests of this slab with Cl, CO and an adatom, a finer k-mesh than the energies' moved an energy of adsorption by up to 0.01 eV (0.6%), a wider cell (where the site was the same) by 0.007 eV (0.4%), and more held layers by 0.02 eV (1.1%), where the percentages are of those energies' mean size.", "method": "Plane-wave PAW DFT in our DFT code. rev-vdW-DF2 made the structures and vibrations, from starts that learned potentials proposed, and r²SCAN+rVV10, optB88-vdW and RPBE are single points on those structures. optB88-vdW is close kin to rev-vdW-DF2, so their agreement shows little, and RPBE has no dispersion, so it binds large fragments too weakly. A star marks what is adsorbed. Each fragment is alone in its cell on a clean face, where a film that grows is crowded and rough. Energies are electronic, with no zero-point energy unless they say so. The slab is Rh80, with its lowest 48 atoms held, in a cell of 1.16 nm² by 25 Å, with a dipole correction. Its k-mesh is 2×2 shifted for structures and 3×3 for energies, which are extrapolated from a Gaussian smearing of 0.2 eV. Each energy had a search for lower electronic states. rev-vdW-DF2's also tested for a magnet, and the other methods have spin only where it found one. Wavenumbers are with the slab held still, so by the reduced mass the stretch of a bond to one of its atoms is too low, by up to about half where that atom is much the lighter. Reactants and products are each at their lowest found, and apart, from runs that aren't among those timed here. Free molecules and solids were relaxed in rev-vdW-DF2 too, in cells and meshes of their own, and each method has one cutoff for them and the slab. Atoms count as bonded within 1.22 times the sum of their covalent radii plus 0.1 Å, and hollows of different stacking aren't told apart.", "search": "The learned potential PET-MAD began 18 scans and 40 guesses with the bonds half made, and refined the lowest, which it also tried at 24 other places. Another learned potential climbed from 32 copies of the lowest tops. DFT tried 3 of the lowest paths, and a lower one may exist. Moves between sites and conformers are taken to be faster than the step. One calculator jumped between all these structures, which is the likely cause of any warning on its trajectory's energy.", "known_errors": ["Against 15 barriers of small molecules on Ru, Rh, Ir and NiAl, derived from measurements (three are those of functionals that match molecular beams, one of them RPBE), the mean absolute error was 0.41 eV (46% of the mean size) in rev-vdW-DF2, 0.50 (55%) in r²SCAN+rVV10, 0.35 (39%) in optB88-vdW and 0.16 (18%) in RPBE. On average rev-vdW-DF2 put the 7 from the gas 0.56 eV (77%) too low, the 5 splittings on the surface 0.29 eV (31%) too low and the 3 recombinations 0.28 eV (22%) too high. In rev-vdW-DF2, 29 differences between them of over 0.2 eV (0.87 on average) were 58% off, and 86% had the right sign. So rev-vdW-DF2 missed our pass mark (0.2 eV and 25%, with differences under 50% off and 85% right in sign). RPBE met it. Trends between faces are barely tested. No measured case had a halogen, a precursor or a large ligand, or was on Mo or a silicide.", "A random 162 steps were searched again on PET-MAD alone, about three times as hard and from another seed. In rev-vdW-DF2 its top was over 0.1 eV lower (about 14% of a typical barrier) in 24, and that much higher in 11. Only 10 of the lower ones were converged saddles that lead to the products, and those were at most 0.5 eV lower.", "As a test of the program alone, VASP made r²SCAN+rVV10 single points on the same structures for 1099 steps of smaller fragments without spin. Its barriers differed from our DFT code's by a mean 0.004 eV (0.6% of their mean size), and by at most 0.03."], "outcome": "The top is a saddle that was converged on DFT's forces, with a negative curvature along its mode. DFT relaxations from its two sides gave the structures before and after it. Those could stop at 0.05 eV/Å, so either may be a shelf and no true minimum.", "top_above_the_reactants_eV": {"rev-vdW-DF2": 0.46, "r²SCAN+rVV10": 0.41, "optB88-vdW": 0.55, "RPBE": 0.68, "range": "0.27 eV, 51% of their mean size (0.14 eV without RPBE)"}, "top_above_the_free_molecule_eV": {"rev-vdW-DF2": -0.2, "r²SCAN+rVV10": -0.43, "optB88-vdW": -0.2, "RPBE": 0.98, "range": "1.41 eV, 312% of their mean size (0.23 eV without RPBE)", "signs": "differ, but only by RPBE's"}, "reaction_energy_eV": {"rev-vdW-DF2": -0.1, "r²SCAN+rVV10": -0.23, "optB88-vdW": -0.02, "RPBE": 0.26, "range": "0.49 eV, 321% of their mean size (0.21 eV without RPBE)", "signs": "differ, but only by RPBE's"}, "rates": {"about": "By transition-state theory, at kT/h over the highest in free energy of the top and the two sides, with no tunnelling, diffusion or count of equivalent paths. Where two fragments meet, a constant is per site, and is to be multiplied by both coverages. The adsorbate's atoms vibrate harmonically on a rigid slab, with imaginary modes and those under 50 cm⁻¹ raised to that, which understates the entropy of what is loosely bound.", "°C": [200, 300, 400], "forward": {"rev-vdW-DF2_zero_point_change_to_the_top_eV": -0.13, "rev-vdW-DF2_prefactor_over_the_top_at_300_°C_per_s": "3.2e+12", "log10_rate_constant_per_s": {"rev-vdW-DF2": [8.9, 9.5, 10.0], "r²SCAN+rVV10": [9.4, 10.0, 10.4], "optB88-vdW": [7.9, 8.8, 9.4], "RPBE": [6.5, 7.6, 8.4], "range": [2.9, 2.4, 2.0], "range_without_RPBE": [1.5, 1.2, 1.0]}}, "backward": {"rev-vdW-DF2_zero_point_change_to_the_top_eV": 0.04, "rev-vdW-DF2_prefactor_over_the_top_at_300_°C_per_s": "7.8e+12", "log10_rate_constant_per_s": {"rev-vdW-DF2": [6.4, 7.5, 8.4], "r²SCAN+rVV10": [5.5, 6.8, 7.8], "optB88-vdW": [6.4, 7.5, 8.3], "RPBE": [8.0, 8.9, 9.5], "range": [2.5, 2.1, 1.7], "range_without_RPBE": [0.9, 0.7, 0.6]}}, "from_the_gas": {"about": "Of an ideal gas that is trapped at every collision, and then either leaves or takes this step, on 15 sites a nm².", "collisions_per_site_and_s_at_10_Pa": [9600.0, 8800.0, 8100.0], "log10_chance_per_collision": {"rev-vdW-DF2": [-0.4, -0.8, -1.1], "r²SCAN+rVV10": [0.0, 0.0, -0.1], "optB88-vdW": [-0.4, -0.8, -1.1], "RPBE": [-12.7, -11.1, -9.9], "range": [12.7, 11.1, 9.8], "range_without_RPBE": [0.4, 0.8, 1.0]}}}, "in_rev-vdW-DF2": {"apart": {"cyclo[CH2CH2CH2CH2CH2]*": "no bond to the slab", "cyclo[CH2CH2CH2CH2CH]*": "C to 1 Rh; H to 1 Rh", "H*": "H to 2 Rh"}, "along_the_path": {"before": {"eV_against_the_top_on_the_structures_mesh": -0.47, "parting_C1–H2_Å": 1.13, "bonded": "no bond to the slab"}, "top": {"eV_against_the_top_on_the_structures_mesh": 0.0, "parting_C1–H2_Å": 1.56, "bonded": "C to 1 Rh; H to 2 Rh"}, "after": {"eV_against_the_top_on_the_structures_mesh": -0.46, "parting_C1–H2_Å": 2.62, "bonded": "C to 2 Rh; H to 2 Rh; H to 1 Rh"}}, "at_the_top": {"bonds_to_the_slab_Å": {"C1–Rh(s)": [2.25], "H2–Rh(s)": [1.68, 1.94]}, "own_bonds_Å": {"C1–C4": 1.52, "C4–C7": 1.54, "C7–C10": 1.55, "C1–C13": 1.52, "C10–C13": 1.54}, "bader_charge_e": -0.0, "bader_charges_e": {"C1": -0.12, "C4": 0.03, "C7": 0.03, "C10": 0.02, "C13": 0.04}, "work_function_eV": {"clean": 5.37, "with_it": 4.68}, "d_band_centre_of_the_bonded_atoms_when_clean_eV": -1.69, "largest_move_of_a_slab_atom_Å": 0.11, "wavenumbers_cm-1": "680i 45 60 73 79 148 169 235 394 561 608 664 746 790 865 871 877 896 976 984 1026 1033 1122 1134 1155 1181 1226 1247 1257 1289 1292 1379 1411 1422 1438 1632 2722 2870 2900 2902 2911 2926 2947 2986 3001", "structure_Å": "C1 0.00 0.00 2.35; H2 1.09 -0.02 1.24; H3 -1.08 -0.22 2.29; C4 0.33 1.36 2.95; H5 0.21 2.21 2.23; H6 -0.38 1.56 3.77; C7 1.79 1.24 3.46; H8 1.89 1.72 4.45; H9 2.48 1.77 2.78; C10 2.11 -0.28 3.50; H11 2.55 -0.60 4.46; H12 2.85 -0.52 2.71; C13 0.78 -0.99 3.20; H14 0.92 -1.98 2.72; H15 0.21 -1.16 4.13; Rh(s) -0.16 -0.12 0.11; Rh(s) 2.59 -0.11 0.01"}}, "notes": ["In RPBE the reactant lies above the free molecule at this structure, so that method's rates here mean little.", "No barrier was sought between the gas and its adsorbed state."], "run_times": ["a search for a fragment's poses with the learned potential PET-MAD (95 atoms): 1,033 s on 16 vCPUs (Intel Xeon).", "a search for a step's saddles with the learned potential PET-MAD (95 atoms): 1,413 s on 16 vCPUs (Intel Xeon).", "rev-vdW-DF2 search for a saddle and its ends in our DFT code, with the learned potential PET-MAD choosing the steps (95 atoms): 2,160 s on 16 vCPUs (Intel Xeon).", "rev-vdW-DF2 relaxation of a slab in our DFT code (80 atoms): 67 s on 16 vCPUs (Intel Xeon).", "rev-vdW-DF2 single point on a slab in our DFT code, with a search for lower electronic states, 3 runs (80 to 95 atoms): 36 to 509 s each on 16 vCPUs (AMD EPYC).", "r²SCAN+rVV10 single point on a slab in our DFT code, with a search for lower electronic states, 2 runs (80 to 95 atoms): 157 to 243 s each on 16 vCPUs (AMD EPYC).", "optB88-vdW single point on a slab in our DFT code, with a search for lower electronic states, 2 runs (80 to 95 atoms): 129 to 151 s each on 16 vCPUs (Intel Xeon).", "RPBE single point on a slab in our DFT code, with a search for lower electronic states, 2 runs (80 to 95 atoms): 116 to 153 s each on 16 vCPUs (Intel Xeon).", "searches for saddles and their ends with a learned potential, and not DFT (95 atoms): 26 s on one shared H100.", "rev-vdW-DF2 force constants of an adsorbate by finite differences in our DFT code, 3 runs (95 atoms): 675 to 1,052 s each on 16 vCPUs (AMD EPYC, Intel Xeon)."]}